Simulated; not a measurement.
{"formula": "UGeSe4", "space_group": "P2/m", "property": "band gap", "method": {"name": "HSE06, without phonons or spin–orbit coupling, but for the values that name the coupling", "program": "dft", "known_error": "In our three tests on gaps that end in an empty f level, HSE06 without spin–orbit coupling lay 0 to 1.1 eV above the measured optical gap."}, "notes": ["The change that spin–orbit coupling makes to the gap is from HSE06 made self-consistent with it.", "Coordinates of k are in the reciprocal axes of the conventional cell.", "The remaining notes are on the crystal's structure and ground state.", "The ground state's two gaps alone don't show whether spin–orbit coupling has inverted the bands."], "values": {"band_gap_eV": 0.81, "gap_type": "indirect", "valence_top_at": "zone-boundary point k = (0.5, 0, 0.5)", "conduction_bottom_at": "zone-boundary point k = (0, 0.5, 0)", "least_direct_gap_eV": 0.91, "least_direct_gap_at": "zone-boundary point k = (0, 0.5, 0)", "band_gap_with_spin_orbit_eV": 0.58, "least_direct_gap_with_spin_orbit_eV": 0.72}, "structure": {"cell": {"a": 5.975, "b": 4.058, "c": 6.851, "beta": 89.93}, "sites": [["U", "1a", 0, 0, 0], ["Ge", "1f", 0, 0.5, 0.5], ["Se", "2m", 0.2425, 0, 0.3179], ["Se", "2n", 0.2462, 0.5, 0.8403]], "relaxed_in": "r²SCAN+rVV10", "starting_structure": "a calculated one from the Alexandria database"}, "ground_state": {"method": "r²SCAN+rVV10", "program": "dft", "energy_above_hull_meV_per_atom": 214, "band_gap_eV": 0.35, "band_gap_with_spin_orbit_eV": 0.11, "magnetic_order": "none"}, "run_times": {"this_property": ["HSE06 single point with band energies, 2 runs (6 atoms, bands at 6 k-points): 2.1 min (72 k-points) and 2.5 min (96 k-points) on 16 vCPUs (Intel Xeon).", "HSE06 single point, 2 runs (6 atoms): 73 s (72 k-points) and 1.8 min (96 k-points) on 16 vCPUs (Intel Xeon).", "HSE06+SOC single point with band energies, 4 runs (6 atoms, 72 k-points): from 6.2 min (bands at 3 k-points) to 24 min (bands at 10 k-points) on 16 vCPUs, summing to 60 min.", "Together these used 18 vCPU-hours."]}}